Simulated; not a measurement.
{"material": "TiAl(101) on CaZrO₃(001) (orthorhombic perovskite structure)", "family": "metal films on oxides and halides", "design": {"metal": "TiAl(101)", "substrate": "CaZrO3(001)"}, "interface": "TiAl(101) on CaZrO₃(001) (orthorhombic perovskite structure)", "metal_structure": "L1₀", "model": "A clean film on a clean face, at 0 K. It is strained to a common cell with at least six of its atoms to a layer, and never to a smaller one or a multiple of that, even where the two lattices match, so it usually meets the face at many different sites. The work of adhesion is the work to part them, or twice the metal's surface energy if that is less. The contact angle follows from it by the Young–Dupré equation.", "method": "r²SCAN+rVV10 with PAW at 450 eV, in the DFT code. The learned potential PET-MAD searched for the face's reconstruction and the film's placing, and DFT relaxed the lowest that it found, with the ceramic's lower half held and the film's outer layers rigid. There is no dipole correction. Each material's crystal and surface energy, and an insulator's band edges, were calculated once beforehand, and aren't among this design's timed runs.", "check_against_measurements": {"summary": "The work of adhesion was compared with published wetting, mostly read at second hand (Harding 1970, Ogino 1973, Li 1992, Gladkikh 2015, and others). Nearly all is of liquid drops, whose works were divided by 0.78, the median ratio of the liquids' measured tensions to the calculated surface energies. On 46 pairs, changes were 0.73 J/m² off, against 0.84 for predicting none, but changes of substrate alone were no better than predicting none, and Fe, Co and Ni on silica came out about 1 J/m² too low. So the least change is supported only for a change of metal. A single contact angle, fitted to all pairs, does better, at 0.60. Pairs that reacted in the laboratory were left out, though some are allowed here, such as Ti on MgO. The angle was not scored, and the height and the barrier are unchecked. Three pairs that were found later, on Y₂O₃ and BaTiO₃, were missed by 0.4 to 0.6 J/m², and leave those figures nearly as they are. Only 16 of the listed crystals were compared, so the rest are unchecked, as are films of Sb, Bi and compounds.", "properties": {"work of adhesion": {"bar": "missed, with an error in a change of 0.73 J/m² where at most 0.45 was allowed, and 73% of signs right where 80% were needed", "least_change_taken_as_resolved": "0.8 J/m²"}}, "failed": {"a work of adhesion's change between two substrates": "an error in a change of 0.68 J/m², against a bar of 0.45 and 0.60 for predicting no change"}}, "known_limit": "The work to part is the strained film's, while the metal's surface energy is the unstrained one. The contact angle, the cap on the work of adhesion and any interface energy therefore mix the two, and may be biased where the strain changes the film's area by over 5%, as it does in this cell. The size of that bias wasn't calculated.", "warnings": ["The film is perfectly ordered, and none of its elements is let gather at a face. Its contact angle is only formal."], "work_of_adhesion_J_per_m2": 1.8, "work_to_part_J_per_m2": 1.8, "work_to_part_before_sides_relax_J_per_m2": 3.48, "work_to_part_by_PET_MAD_J_per_m2": 1.36, "given_back_as_sides_relax_J_per_m2": {"film": 0.19, "ceramic": 1.49}, "contact_angle_degrees": 97, "metal_surface_energy_J_per_m2": 2.05, "ceramic_surface_energy_mean_of_both_faces_J_per_m2": 1.5, "first_layer_above_highest_ceramic_atom_angstrom": 1.31, "first_layer_to_nearest_ceramic_atom": {"Al–O": {"least_angstrom": 1.93, "mean_angstrom": 2.48, "film_atoms": 7, "film_atoms_near_the_least": 4, "near_means_within_angstrom": 0.35}, "Al–Ca": {"least_angstrom": 3.09, "mean_angstrom": 3.45, "film_atoms": 7, "film_atoms_near_the_least": 4, "near_means_within_angstrom": 0.35}, "Al–Zr": {"least_angstrom": 2.91, "mean_angstrom": 3.31, "film_atoms": 7, "film_atoms_near_the_least": 3, "near_means_within_angstrom": 0.35}, "Ti–O": {"least_angstrom": 1.91, "mean_angstrom": 2.35, "film_atoms": 7, "film_atoms_near_the_least": 5, "near_means_within_angstrom": 0.35}, "Ti–Ca": {"least_angstrom": 2.89, "mean_angstrom": 3.54, "film_atoms": 7, "film_atoms_near_the_least": 1, "near_means_within_angstrom": 0.35}, "Ti–Zr": {"least_angstrom": 2.99, "mean_angstrom": 3.3, "film_atoms": 7, "film_atoms_near_the_least": 5, "near_means_within_angstrom": 0.35}}, "in_the_top_angstrom_of_a_cell_of_the_bare_face": "4 O, 2 Ca and 2 Zr", "area_angstrom2": 92.0, "film_principal_strains": [0.0188, -0.0682], "angle_as_laid_between_film_shortest_in_plane_bond_and_face_shortest_repeat_degrees": 24.8, "k_mesh": [3, 3, 1], "electron_barrier_with_HSE06_edges_eV": 1.01, "ceramic_HSE06_gap_on_its_mesh_eV": 5.66, "barrier_range_over_the_middle_atoms_eV": 1.0, "barrier_definition": "The bulk's HSE06 conduction edge, lined up on the electrostatic potential at the slab's middle atoms, less the slab's r²SCAN+rVV10 Fermi level. The range is the span of those atoms' line-ups. That span is between single sites of a thin, relaxed slab, and isn't the mean's error. In 173 test designs the innermost atoms alone moved the mean by at most about 0.25 eV.", "bulk_HSE06_and_r2SCAN_edges_seconds_on_16_CPUs": 69, "crystals": ["CaZrO₃ is indexed in Pnma, with a = 5.755 Å, b = 7.991 Å, c = 5.565 Å, as DFT relaxed it. It started from the Crystallography Open Database's entry 1532747, which PET-MAD relaxed first.", "TiAl is indexed in P4/mmm, with a = 2.806 Å, c = 4.057 Å, as DFT relaxed it. It started from the Materials Project's entry mp-1953, which PET-MAD relaxed first."], "structure_relaxed_by_PET_MAD": {"cell_angstrom": [[5.755, 7.991, 0.0], [-5.755, 7.991, 0.0], [0.0, 0.0, 29.927]], "elements": ["O", "O", "O", "O", "O", "O", "Ca", "Ca", "Zr", "Zr", "Zr", "Zr", "Ca", "Ca", "O", "O", "O", "O", "O", "O", "O", "O", "O", "O", "O", "O", "Ca", "Ca", "Zr", "Zr", "Zr", "Zr", "Ca", "Ca", "O", "O", "O", "O", "O", "O", "O", "O", "O", "O", "O", "O", "Ca", "Ca", "Zr", "Zr", "Zr", "Zr", "Ca", "Ca", "O", "O", "O", "O", "O", "O", "O", "O", "O", "O", "O", "O", "Ca", "Ca", "Zr", "Zr", "Zr", "Zr", "Ca", "Ca", "O", "O", "O", "O", "O", "O", "Ti", "Ti", "Ti", "Ti", "Ti", "Ti", "Ti", "Al", "Al", "Al", "Al", "Al", "Al", "Al", "Ti", "Ti", "Ti", "Ti", "Ti", "Ti", "Ti", "Al", "Al", "Al", "Al", "Al", "Al", "Al", "Ti", "Ti", "Ti", "Ti", "Ti", "Ti", "Ti", "Al", "Al", "Al", "Al", "Al", "Al", "Al", "Ti", "Ti", "Ti", "Ti", "Ti", "Ti", "Ti", "Al", "Al", "Al", "Al", "Al", "Al", "Al"], "positions_angstrom": [[-0.846, 11.922, 5.5], [-0.846, 3.932, 5.5], [-0.846, 8.054, 5.5], [4.909, 8.054, 5.5], [2.657, 5.993, 5.687], [-3.098, 5.993, 5.687], [0.242, 1.998, 6.229], [0.242, 9.988, 6.229], [-2.593, 7.918, 6.335], [3.162, 7.918, 6.335], [-2.593, 12.058, 6.335], [-2.593, 4.067, 6.335], [0.3, 13.984, 6.01], [0.3, 5.993, 6.01], [-3.128, 9.988, 6.313], [2.628, 9.988, 6.313], [1.221, 4.354, 7.431], [1.221, 12.345, 7.431], [1.222, 7.632, 7.431], [-4.534, 7.632, 7.431], [-1.828, 12.348, 8.133], [-1.828, 4.357, 8.133], [3.927, 7.628, 8.133], [-1.828, 7.628, 8.133], [-0.276, 9.988, 8.465], [-0.276, 1.998, 8.465], [2.573, 5.993, 9.084], [-3.182, 5.993, 9.084], [-5.693, 7.994, 9.065], [0.063, 7.994, 9.065], [0.062, 3.992, 9.065], [0.062, 11.983, 9.065], [-2.555, 9.988, 9.221], [3.201, 9.988, 9.221], [0.223, 5.993, 9.666], [0.223, 13.984, 9.666], [1.729, 3.535, 10.206], [1.729, 11.525, 10.206], [-4.026, 8.452, 10.206], [1.729, 8.452, 10.206], [-1.138, 11.564, 10.844], [-1.121, 3.514, 10.835], [-1.137, 8.476, 10.796], [4.597, 8.446, 10.811], [3.101, 5.993, 11.367], [-2.62, 5.971, 11.355], [0.299, 1.936, 11.823], [0.272, 10.008, 11.82], [-2.852, 8.007, 11.882], [2.91, 8.002, 11.892], [-2.87, 11.977, 11.887], [-2.835, 3.973, 11.868], [-0.234, 13.958, 11.966], [-0.228, 6.029, 11.987], [-3.118, 9.995, 12.459], [2.61, 9.98, 12.44], [1.208, 4.484, 13.161], [1.202, 12.36, 13.062], [1.214, 7.533, 13.158], [-4.624, 7.57, 12.898], [-1.743, 12.365, 13.644], [-1.721, 4.318, 13.695], [4.011, 7.666, 13.65], [-1.606, 7.484, 13.516], [-0.332, 9.988, 14.075], [-0.114, 2.039, 14.089], [2.603, 5.997, 14.539], [-3.208, 6.042, 14.395], [-5.75, 8.061, 14.763], [-0.032, 8.057, 14.762], [-0.026, 3.996, 14.815], [-0.054, 11.96, 14.732], [-2.769, 10.097, 14.688], [3.09, 10.009, 14.611], [0.296, 6.008, 15.489], [0.259, 13.97, 15.072], [1.975, 3.829, 16.031], [1.657, 11.481, 16.091], [-3.757, 8.108, 15.343], [1.582, 8.761, 15.95], [-3.125, 17.89, 17.482], [-1.25, 22.386, 17.332], [-0.574, 16.78, 17.676], [1.076, 21.271, 17.4], [-5.515, 19.17, 17.633], [1.976, 15.774, 17.176], [-2.201, 12.201, 17.447], [-3.369, 20.815, 17.325], [-1.624, 25.293, 17.484], [-1.015, 19.534, 17.55], [-4.999, 16.136, 17.588], [-0.144, 14.003, 17.074], [1.468, 18.484, 17.469], [-2.53, 15.01, 17.506], [-1.814, 20.951, 19.767], [-5.879, 17.51, 19.836], [0.662, 19.763, 19.789], [-3.413, 16.353, 19.799], [-4.294, 22.055, 19.643], [3.148, 18.64, 19.757], [-0.963, 15.187, 19.832], [-3.852, 19.233, 19.8], [-2.19, 23.764, 19.695], [-1.404, 18.077, 19.838], [0.257, 22.612, 19.784], [-0.598, 12.382, 19.833], [1.111, 16.904, 19.804], [-3.052, 13.498, 19.776], [-2.255, 19.391, 22.119], [-0.611, 23.957, 22.119], [0.212, 18.249, 22.119], [-3.9, 14.825, 22.119], [-4.722, 20.532, 22.119], [2.678, 17.108, 22.119], [-1.433, 13.683, 22.119], [-4.311, 17.679, 22.119], [-2.666, 22.245, 22.119], [-1.844, 16.537, 22.119], [-0.2, 21.103, 22.119], [-1.022, 10.829, 22.119], [0.623, 15.396, 22.119], [2.267, 19.962, 22.119], [-2.787, 17.913, 24.427], [-1.143, 22.479, 24.427], [-0.321, 16.772, 24.427], [1.324, 21.338, 24.427], [-5.254, 19.055, 24.427], [2.146, 15.63, 24.427], [-1.965, 12.206, 24.427], [-3.198, 20.767, 24.427], [-1.554, 25.333, 24.427], [-0.732, 19.626, 24.427], [-4.843, 16.201, 24.427], [0.09, 13.918, 24.427], [1.735, 18.484, 24.427], [-2.376, 15.059, 24.427]]}, "structure_relaxed_by_DFT": {"cell_angstrom": [[5.755, 7.991, 0.0], [-5.755, 7.991, 0.0], [0.0, 0.0, 29.927]], "elements": ["O", "O", "O", "O", "O", "O", "Ca", "Ca", "Zr", "Zr", "Zr", "Zr", "Ca", "Ca", "O", "O", "O", "O", "O", "O", "O", "O", "O", "O", "O", "O", "Ca", "Ca", "Zr", "Zr", "Zr", "Zr", "Ca", "Ca", "O", "O", "O", "O", "O", "O", "O", "O", "O", "O", "O", "O", "Ca", "Ca", "Zr", "Zr", "Zr", "Zr", "Ca", "Ca", "O", "O", "O", "O", "O", "O", "O", "O", "O", "O", "O", "O", "Ca", "Ca", "Zr", "Zr", "Zr", "Zr", "Ca", "Ca", "O", "O", "O", "O", "O", "O", "Ti", "Ti", "Ti", "Ti", "Ti", "Ti", "Ti", "Al", "Al", "Al", "Al", "Al", "Al", "Al", "Ti", "Ti", "Ti", "Ti", "Ti", "Ti", "Ti", "Al", "Al", "Al", "Al", "Al", "Al", "Al", "Ti", "Ti", "Ti", "Ti", "Ti", "Ti", "Ti", "Al", "Al", "Al", "Al", "Al", "Al", "Al", "Ti", "Ti", "Ti", "Ti", "Ti", "Ti", "Ti", "Al", "Al", "Al", "Al", "Al", "Al", "Al"], "positions_angstrom": [[-0.846, 11.922, 5.5], [-0.846, 3.932, 5.5], [-0.846, 8.054, 5.5], [4.909, 8.054, 5.5], [2.657, 5.993, 5.687], [-3.098, 5.993, 5.687], [0.242, 1.998, 6.229], [0.242, 9.988, 6.229], [-2.593, 7.918, 6.335], [3.162, 7.918, 6.335], [-2.593, 12.058, 6.335], [-2.593, 4.067, 6.335], [0.3, 13.984, 6.01], [0.3, 5.993, 6.01], [-3.128, 9.988, 6.313], [2.628, 9.988, 6.313], [1.221, 4.354, 7.431], [1.221, 12.345, 7.431], [1.222, 7.632, 7.431], [-4.534, 7.632, 7.431], [-1.828, 12.348, 8.133], [-1.828, 4.357, 8.133], [3.927, 7.628, 8.133], [-1.828, 7.628, 8.133], [-0.276, 9.988, 8.465], [-0.276, 1.998, 8.465], [2.573, 5.993, 9.084], [-3.182, 5.993, 9.084], [-5.693, 7.994, 9.065], [0.063, 7.994, 9.065], [0.062, 3.992, 9.065], [0.062, 11.983, 9.065], [-2.555, 9.988, 9.221], [3.201, 9.988, 9.221], [0.223, 5.993, 9.666], [0.223, 13.984, 9.666], [1.729, 3.535, 10.206], [1.729, 11.525, 10.206], [-4.026, 8.452, 10.206], [1.729, 8.452, 10.206], [-1.134, 11.561, 10.821], [-1.113, 3.502, 10.806], [-1.135, 8.487, 10.76], [4.602, 8.451, 10.776], [3.102, 5.99, 11.344], [-2.606, 5.967, 11.331], [0.318, 1.918, 11.806], [0.296, 10.004, 11.791], [-2.845, 8.001, 11.883], [2.93, 7.994, 11.893], [-2.867, 11.979, 11.896], [-2.813, 3.976, 11.866], [-0.236, 13.967, 11.996], [-0.218, 6.028, 12.001], [-3.106, 9.994, 12.438], [2.63, 9.983, 12.41], [1.219, 4.499, 13.146], [1.222, 12.361, 13.056], [1.225, 7.54, 13.131], [-4.611, 7.556, 12.858], [-1.737, 12.379, 13.642], [-1.711, 4.328, 13.669], [4.025, 7.661, 13.613], [-1.592, 7.48, 13.485], [-0.306, 9.986, 14.017], [-0.09, 2.048, 14.043], [2.621, 6.014, 14.539], [-3.218, 6.058, 14.358], [-5.726, 8.099, 14.779], [-0.006, 8.058, 14.722], [-0.015, 3.977, 14.796], [-0.04, 11.944, 14.702], [-2.756, 10.062, 14.677], [3.076, 10.006, 14.581], [0.274, 6.031, 15.43], [0.222, 13.972, 15.062], [1.973, 3.812, 15.976], [1.674, 11.488, 16.077], [-3.741, 8.092, 15.275], [1.572, 8.79, 15.929], [-3.15, 17.896, 17.43], [-1.22, 22.379, 17.254], [-0.57, 16.776, 17.622], [1.081, 21.29, 17.348], [-5.501, 19.207, 17.603], [2.002, 15.771, 17.158], [-2.212, 12.211, 17.413], [-3.321, 20.817, 17.242], [-1.599, 25.299, 17.439], [-0.996, 19.53, 17.508], [-4.989, 16.138, 17.556], [-0.15, 14.018, 17.006], [1.466, 18.495, 17.407], [-2.532, 14.998, 17.499], [-1.831, 20.941, 19.725], [-5.88, 17.515, 19.793], [0.656, 19.738, 19.739], [-3.417, 16.366, 19.772], [-4.321, 22.015, 19.533], [3.137, 18.603, 19.699], [-0.97, 15.176, 19.8], [-3.851, 19.225, 19.764], [-2.191, 23.757, 19.652], [-1.41, 18.077, 19.785], [0.254, 22.619, 19.73], [-0.624, 12.368, 19.81], [1.096, 16.893, 19.757], [-3.055, 13.492, 19.741], [-2.244, 19.387, 22.066], [-0.599, 23.953, 22.066], [0.223, 18.245, 22.066], [-3.888, 14.82, 22.066], [-4.71, 20.528, 22.066], [2.689, 17.104, 22.066], [-1.422, 13.679, 22.066], [-4.299, 17.674, 22.066], [-2.655, 22.241, 22.066], [-1.833, 16.533, 22.066], [-0.188, 21.099, 22.066], [-1.01, 10.825, 22.066], [0.634, 15.391, 22.066], [2.278, 19.958, 22.066], [-2.776, 17.909, 24.374], [-1.132, 22.475, 24.374], [-0.309, 16.768, 24.374], [1.335, 21.334, 24.374], [-5.242, 19.051, 24.374], [2.157, 15.626, 24.374], [-1.954, 12.201, 24.374], [-3.187, 20.763, 24.374], [-1.543, 25.329, 24.374], [-0.72, 19.621, 24.374], [-4.831, 16.197, 24.374], [0.102, 13.914, 24.374], [1.746, 18.48, 24.374], [-2.365, 15.055, 24.374]]}, "notes_on_the_results": {"warnings": ["The ceramic's top, from which the height is taken, is at its highest O, and 0.58 Å above the bare face's. Of the atoms in its outer 1 Å, 4 of 8 O have risen by 0.12 to 0.58 Å, 2 of 4 Zr have risen by 0.12 to 0.13 Å, 4 of 8 O have sunk by 0.22 to 0.67 Å and 3 of 4 Ca have sunk by 0.19 to 0.62 Å. The rest have kept their heights within 0.1 Å."]}, "run_times": ["search of a film's placings with PET-MAD (136 atoms): 111 s on 16 vCPUs (Intel Xeon).", "r²SCAN+rVV10 relaxation of a slab, 5 runs (56 to 136 atoms): 43 to 1,171 s each on 16 vCPUs (AMD EPYC).", "r²SCAN+rVV10 levels of a slab (136 atoms): 79 s on 16 vCPUs (AMD EPYC)."]}